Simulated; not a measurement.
{"property": "core-level binding energies and their shifts (XPS)", "surface": "amorphous SiO₂ with 4.1 F per nm²", "species": "AlMe2Cl (chlorodimethylaluminium), after a reaction on the surface. It is split into CH3AlCl (bonded to the surface's O) and CH3 (bonded to the surface's Si). Within the adsorbate 1 Al–C bond opened. Within the slab 1 Si–O bond opened.", "structure_from": "r²SCAN+rVV10 in our DFT code relaxed it, after a search with a learned potential. That search was for the whole adsorbate and met this product on the way, so other products may lie lower, and the barrier to it wasn't calculated. In that functional it lies at -2.08 eV from the clean slab and the free adsorbate.", "series": ["Core levels of the products of the adsorption of the methylaluminium chlorides on amorphous SiO₂ with 4.1 F per nm², changing the number of Cl", "Core levels of the products of the adsorption of compounds of Al on amorphous SiO₂ with 4.1 F per nm², changing the ligands", "Core levels of the products of the adsorption of AlMe2Cl on fluorinated SiO₂, changing its form and face", "Core levels of the products of the adsorption of AlMe2Cl on amorphous SiO₂, changing how the surface is ended"], "slab": "The slab was cut from a glass that the learned potential PET-MAD-S 1.6 quenched from the melt, and that r²SCAN+rVV10 relaxed to zero stress. Its lower part is held, and the cut bonds there are capped with H or OH. That potential chose which silanols to condense, and annealed the top, and r²SCAN+rVV10 then chose among several forms. F took the place of every silanol's OH, and one Si bears two. Here its cell has 54 O, 29 Si, 12 H, 6 F, Al, 2 C and Cl in all, on 1.45 nm², which makes 0.69 of the added species per nm². This is one patch of 1.5 nm² of one glass, whose sites differ from each other and from other patches'. It has strained small rings, and hollows about 5 Å deep. Its highest filled level lies at its back. The clean face is metastable, as a rearranged form of a slab of 95 atoms lies about 1.6 eV lower in r²SCAN+rVV10.", "definition": "A binding energy is the energy that takes one electron out of that atom's core shell, with the other electrons relaxed and the nuclei held, as in the main line of an X-ray photoelectron spectrum (XPS). It counts from the clean face's vacuum level, with the substrate's own lines held where they are on the clean face, as spectra are aligned in practice. A measured spectrum counts from the sample's Fermi level, and so lies several eV lower, so it's the distances between the lines here, the substrate's included, that compare with one. A shift is this line less the other, so that a positive one is a higher binding energy. Its initial-state part is the change in the depth of the shell's Kohn–Sham level without a hole, and its final-state part is the rest, which is negative where the hole is better screened. Satellites, multiplets and vibrations are left out.", "method": "Plane-wave PAW DFT in VASP 6.6.1, in r²SCAN, HSE06 and PBEsol, all on that one structure, with a cutoff of 450 eV, real-space projectors, Gaussian smearing of 0.05 eV, the Γ point, and the Coulomb kernel cut off across the vacuum. The PAW files are O, Si_GW, H, F, Al_GW, C and Cl_GW. Each energy is the difference of two self-consistent total energies, with and without the hole (ΔSCF). The hole is spherical and has no spin, and the rest of the core is frozen. The runs have no spin. The electron leaves the slab. Our own classical correction turns the thin slab, with a hole in every cell, into a thick solid with one hole. It treats the hole as a charge in a layered dielectric (after Komsa and Pasquarello, Phys. Rev. Lett. 110, 095505, 2013), whose permittivity is the slab's own answer to a field in r²SCAN. With a hole the bands' fillings are held, with few or no empty bands, so VASP's warnings of too few bands and of their order are expected. The energy is minimised until a step gains under 3 meV, or for at most 16 steps (twice, if those still gain over 30), in PBEsol from the ground state's orbitals, and then in each other functional from the last one's. That aims at the state which grows out of the ground state, though where the hole pulls an empty level down, electrons can drift into it. Charges are Bader's, from critic2, and count the hole's own. They're only a rough guide to a shift, since a hole makes its atom's basin swell, and the border between two atoms of one element moves easily. So a species' gain of Bader electrons overstates what the hole draws from the slab, most of all where its atom is bonded to the surface. A bond here is a distance within about 0.4 Å of the sum of two covalent radii. For H that is 0.3 Å, so a line's fragment may be named without an H that bridges to the surface.", "scale": "The calculation gives only differences, so each functional is made to match one measured line of each element, which no shift depends on: Al 2p3/2 at 72.7 eV from the Fermi level in aluminium (as given by Preobrajenski et al., 2021), with HSE06 made to match r²SCAN on AlCl3 gas instead; C 1s at 290.84 eV in CH4 gas (as given by Wang and Chong, 2025); Cl 2p3/2 at 207.39 eV in HCl gas (as given by Beach, 1985); O 1s at 539.9 eV in H2O gas (as given by Ozaki et al., 2016); Si 2p3/2 at 107.1 eV in SiH4 gas (our estimate from the 107.3 eV that Ozaki et al., 2016 give for Si 2p, which we take for the doublet's centre). ", "known_errors": "Our lab check was on OH, water and small molecules on oxides, half of them on TiO₂. r²SCAN missed 14 measured shifts between two lines of one element in one sample by 0.30 eV on average, or 11% of their mean size (HSE06 by 0.31 eV and PBEsol by 0.29 eV), and by 1.1 at most, and had the right sign in 14 of the 14 of 0.2 eV or more. It missed 4 distances between lines of unlike elements by 0.34 eV on average, or 0.16% (HSE06 by 0.26 eV and PBEsol by 0.53 eV), and by 0.5 at most. That met our own marks. It had no case like this one, with such a species on this sort of substrate, so these values' errors may be larger. The scale of Al is set in a metallic crystal, and carries over to other materials less well. On such scales r²SCAN's binding energies of gases were off from measurements by -0.1 to +0.1 eV for Sn, -1.2 to -0.3 eV for Ti, -1.1 to -0.3 eV for Cr, +0.3 to +0.4 eV for Fe and +0.2 to +0.9 eV for Co (at most 0.3%), and no other element was tested. A distance between such a line and another element's has that error too, and shifts between like compounds should be surer. On the molecules by which we chose the PAW files, r²SCAN's shifts differed on average from those of all-electron PySCF, whose whole core relaxes, by 0.15 eV for Al (6%; 6 molecules; 0.09 eV in the final-state part alone), 0.05 eV for C (1%; 10 molecules; 0.03 eV in the final-state part alone), 0.09 eV for Cl (3%; 7 molecules; 0.03 eV in the final-state part alone), 0.03 eV for O (2%; 8 molecules; 0.05 eV in the final-state part alone) and 0.18 eV for Si (7%; 6 molecules; 0.11 eV in the final-state part alone). In tests on a few insulators and semiconductors, a line moved by 0.03 eV on average and 0.16 at most with the holes twice as far apart, at the same coverage (21 holes, in PBEsol); by 0.03 eV on average and 0.10 at most with a thicker slab (9 holes, in PBEsol); by 0.01 eV on average and 0.08 at most with a finer k-mesh (15 holes, in PBEsol); by 0.03 eV on average and 0.13 at most with a cutoff of 600 eV and exact projectors (9 holes, in r²SCAN). Between our thin slabs of one compound, the distance of the substrate's own lines from each other varies by up to about 0.4 eV (0.7 in SrTiO₃). No shift of a surface species from a free molecule was checked against measurements, and such a one also has the error of the face's vacuum level. The lines are for this coverage, and include the field of the species in the other cells. In three PBEsol tests outside metals, a quarter of the coverage moved a line by 0.14 to 0.37 eV, or 14 to 27% of the species' change to the vacuum level. A line also depends on its structure: bonds 0.02 Å shorter moved one molecule's Hf 4f by 0.22 eV.", "substrate": {"about": "Its own lines are of a hole on one atom near the clean slab's middle, which is only 5 Å under its outermost atoms, moved by their initial-state shifts to the mean of that element's atoms there.", "binding_energy_eV": {"Si 2p3/2": {"r²SCAN": 109.51, "HSE06": 109.57, "PBEsol": 109.25}, "O 1s": {"r²SCAN": 538.8, "HSE06": 538.8, "PBEsol": 538.77}}, "standard_deviation_of_those_atoms'_levels_in_r²SCAN_eV": {"Si": 0.17, "O": 0.17}, "electronic_permittivity_in_the_slab's_middle_in_r²SCAN": 2.3, "change_of_the_vacuum_level_from_the_clean_face's_in_r²SCAN_eV": -0.26}, "lines": [{"line": "Al 2p3/2", "atom": "Al1", "which_is": "Al in CH3AlCl, bonded to C and Cl, and to 2 O of the surface", "atoms_like_it_with_itself": 1, "bond_lengths_ang": {"C": [1.93], "Cl": [2.13], "surface O": [1.74, 2.06]}, "height_over_the_clean_face's_outermost_heavy_atom_ang": -0.4, "binding_energy_eV": {"r²SCAN": 80.41, "HSE06": 80.4, "PBEsol": 80.22}, "shifts": [{"from": "free AlMe2Cl's Al bonded to 2 C and Cl", "eV": {"r²SCAN": -0.04, "HSE06": -0.03, "PBEsol": -0.15}, "initial-state_part_in_r²SCAN_eV": 0.7, "final-state_part_in_r²SCAN_eV": -0.74}], "in_r²SCAN": {"bader_charge_without_and_with_the_hole_e": [2.38, 2.61], "species'_gain_of_bader_electrons_with_the_hole": 0.24, "correction_for_the_hole's_images_already_included_eV": 2.31}}, {"line": "C 1s", "atom": "C2", "which_is": "C in CH3, bonded to 3 H, and to Si of the surface", "atoms_like_it_with_itself": 1, "bond_lengths_ang": {"H": [1.09, 1.09, 1.09], "surface Si": [1.82]}, "height_over_the_clean_face's_outermost_heavy_atom_ang": 0.3, "binding_energy_eV": {"r²SCAN": 290.53, "HSE06": 290.59, "PBEsol": 290.55}, "shifts": [{"from": "free AlMe2Cl's C bonded to 3 H and Al", "eV": {"r²SCAN": 0.62, "HSE06": 0.65, "PBEsol": 0.55}, "initial-state_part_in_r²SCAN_eV": 1.08, "final-state_part_in_r²SCAN_eV": -0.46}], "in_r²SCAN": {"bader_charge_without_and_with_the_hole_e": [-0.82, -1.47], "species'_gain_of_bader_electrons_with_the_hole": 0.22, "correction_for_the_hole's_images_already_included_eV": 2.35}}, {"line": "Cl 2p3/2", "atom": "Cl3", "which_is": "Cl in CH3AlCl, bonded to Al", "atoms_like_it_with_itself": 1, "bond_lengths_ang": {"Al": [2.13]}, "height_over_the_clean_face's_outermost_heavy_atom_ang": 0.5, "binding_energy_eV": {"r²SCAN": 204.87, "HSE06": 204.87, "PBEsol": 204.87}, "shifts": [{"from": "free AlMe2Cl's Cl bonded to Al", "eV": {"r²SCAN": -0.48, "HSE06": -0.46, "PBEsol": -0.5}, "initial-state_part_in_r²SCAN_eV": 0.26, "final-state_part_in_r²SCAN_eV": -0.74}], "in_r²SCAN": {"bader_charge_without_and_with_the_hole_e": [-0.82, 0.02], "species'_gain_of_bader_electrons_with_the_hole": 0.12, "correction_for_the_hole's_images_already_included_eV": 2.36}}, {"line": "C 1s", "atom": "C4", "which_is": "C in CH3AlCl, bonded to 3 H and Al", "atoms_like_it_with_itself": 1, "bond_lengths_ang": {"H": [1.09, 1.09, 1.09], "Al": [1.93]}, "height_over_the_clean_face's_outermost_heavy_atom_ang": 0.8, "binding_energy_eV": {"r²SCAN": 289.37, "HSE06": 289.43, "PBEsol": 289.45}, "shifts": [{"from": "free AlMe2Cl's C bonded to 3 H and Al", "eV": {"r²SCAN": -0.54, "HSE06": -0.52, "PBEsol": -0.54}, "initial-state_part_in_r²SCAN_eV": 0.11, "final-state_part_in_r²SCAN_eV": -0.65}], "in_r²SCAN": {"bader_charge_without_and_with_the_hole_e": [-0.72, -1.39], "species'_gain_of_bader_electrons_with_the_hole": 0.1, "correction_for_the_hole's_images_already_included_eV": 2.41}}, {"line": "O 1s", "atom": "O5", "which_is": "surface O bonded to Si, and to Al of the species", "atoms_like_it_with_itself": 1, "bond_lengths_ang": {"Si": [1.59], "species Al": [1.74]}, "height_over_the_clean_face's_outermost_heavy_atom_ang": -2.1, "binding_energy_eV": {"r²SCAN": 537.37, "HSE06": 537.35, "PBEsol": 537.37}, "shifts": [{"from": "the substrate's own line", "eV": {"r²SCAN": -1.43, "HSE06": -1.45, "PBEsol": -1.4}, "initial-state_part_in_r²SCAN_eV": -1.18, "final-state_part_in_r²SCAN_eV": -0.25}], "in_r²SCAN": {"bader_charge_without_and_with_the_hole_e": [-1.62, -0.9], "correction_for_the_hole's_images_already_included_eV": 2.17}}, {"line": "Si 2p3/2", "atom": "Si6", "which_is": "surface Si bonded to F and 2 O, and to C of the species", "atoms_like_it_with_itself": 1, "bond_lengths_ang": {"F": [1.61], "O": [1.62, 1.63], "species C": [1.82]}, "height_over_the_clean_face's_outermost_heavy_atom_ang": -1.2, "binding_energy_eV": {"r²SCAN": 109.03, "HSE06": 109.09, "PBEsol": 108.81}, "shifts": [{"from": "the substrate's own line", "eV": {"r²SCAN": -0.48, "HSE06": -0.48, "PBEsol": -0.44}, "initial-state_part_in_r²SCAN_eV": -0.54, "final-state_part_in_r²SCAN_eV": 0.06}], "in_r²SCAN": {"bader_charge_without_and_with_the_hole_e": [3.12, 3.0], "correction_for_the_hole's_images_already_included_eV": 2.22}}, {"line": "O 1s", "atom": "O7", "which_is": "surface O bonded to 2 Si, and to Al of the species", "atoms_like_it_with_itself": 1, "bond_lengths_ang": {"Si": [1.69, 1.69], "species Al": [2.06]}, "height_over_the_clean_face's_outermost_heavy_atom_ang": -0.9, "binding_energy_eV": {"r²SCAN": 539.99, "HSE06": 540.0, "PBEsol": 539.9}, "shifts": [{"from": "the substrate's own line", "eV": {"r²SCAN": 1.19, "HSE06": 1.19, "PBEsol": 1.13}, "initial-state_part_in_r²SCAN_eV": 1.35, "final-state_part_in_r²SCAN_eV": -0.16}], "in_r²SCAN": {"bader_charge_without_and_with_the_hole_e": [-1.66, -0.95], "correction_for_the_hole's_images_already_included_eV": 2.22}}], "agreement_of_the_functionals": {"shifts_whose_sign_they_agree_on": 6, "shifts_whose_sign_they_disagree_on": 0, "other_shifts_within_0.1_eV_of_zero_in_one_or_more": 1, "their_mean_span": "0.06 eV, or 9% of the shifts' mean size"}, "clean_face's_top_atoms'_binding_energies_in_r²SCAN_eV": ["Si bonded to F and 3 O, 1.6 Å deep: 109.78", "O bonded to 2 Si, 2.7 Å deep: 538.83", "Si bonded to 2 F and 2 O, 1.5 Å deep: 110.30", "Si bonded to 4 O, 2.1 Å deep: 109.64"], "structure": {"about": "In Å, with z along the outward normal. The atoms with lines are numbered, and the rest of the species and the slab's nearest atoms follow.", "cell_ang": [[12.048, 0.0, 0.0], [-0.184, 12.041, 0.0], [0.0, 0.0, 22.0]], "atoms": ["Al1 0.00 0.00 0.00", "C2 -0.18 4.39 0.68", "Cl3 1.49 1.25 0.87", "C4 -1.42 -0.47 1.22", "O5 -0.23 0.43 -1.67", "Si6 -1.23 4.79 -0.75", "O7 1.10 -1.67 -0.50", "H -0.43 5.07 1.50", "H 0.88 4.51 0.44", "H -0.32 3.37 1.02", "H -1.58 0.37 1.90", "H -1.16 -1.33 1.84", "H -2.37 -0.68 0.73", "Si 0.70 0.47 -2.96", "F -1.05 6.34 -1.13", "O -2.80 4.56 -0.42", "O -0.82 4.02 -2.14", "Si 2.47 -1.36 -1.44", "Si 0.34 -3.15 -0.81", "F -3.69 -2.25 -0.46", "F 0.89 -4.12 0.30", "F -3.70 1.09 -0.66", "O 3.09 -2.84 -1.74", "O 1.91 -0.64 -2.77", "O -1.22 -2.90 -0.66", "O -0.12 0.07 -4.30", "O 1.39 1.91 -3.21", "O 0.75 -3.63 -2.29", "O 3.53 -0.38 -0.76", "Si -0.84 4.55 -3.67", "O -2.57 0.78 -3.59", "Si -4.32 4.72 -0.91", "Si -1.68 -0.27 -4.45", "Si -2.73 -3.40 -0.94", "O -2.18 5.47 -3.90", "Si 2.29 -3.77 -2.83", "F -3.05 -4.64 -0.05"]}, "run_times": ["the ground state of a slab in VASP, in PBEsol and then r²SCAN and then HSE06, with its answer to a field (105 atoms): 1,014 s on 16 vCPUs (AMD EPYC).", "a core hole of a slab in VASP, in PBEsol and then r²SCAN and then HSE06, 7 runs (105 atoms): 514 to 1,022 s each on 16 vCPUs (AMD EPYC, Intel Xeon)."]}